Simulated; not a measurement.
{"formula": "C19H16ClNO3", "space_group": "P2_1", "property": "relaxed structure and formation energy", "method": {"name": "r²SCAN+rVV10", "program": "dft", "known_error": "On molecular and organic crystals with hydrogen in our tests, none with a Hubbard U, it put 14 formation energies 0.1 eV per atom below their measured enthalpies, and made volumes 5% too small, on average. Its competing phases and elements may have used any of our builds. Put on one zero, their energies agreed within 0.13 meV per atom in nine of ten, but about one magnetic run in fifty ended in another state."}, "notes": ["The hull is built from a list of measured and predicted phases of these elements, in the same method. Most of those were relaxed by a learned potential and then loosely by DFT, which in a few left the potential's cell as it was.", "The formation energy leaves out zero-point energy, which matters with so much hydrogen.", "The cohesive energy is relative to free atoms, and not to free molecules.", "An organic compound can lie far above the hull and still keep, since its bonds change only over high barriers.", "The groups are judged by their atoms' distances, and leave out bonds to metals.", "A label such as C1 counts that element's sites, in the structure's order.", "The formation energy is relative to graphite, H₂ molecules, O₂ molecules, N₂ molecules and Cl₂ molecules.", "Our list of phases has no other structure of this formula, so none was compared.", "In a crystal of molecules, the gap in r²SCAN+rVV10 was typically 35 to 45% narrower than by G₀W₀ in our tests."], "structure": {"cell": {"a": 11.062, "b": 6.2, "c": 12.587, "beta": 114.32}, "sites": [["C", "2a", 0.0216, 0, 0.173], ["C", "2a", 0.0316, 0.1578, 0.7686], ["C", "2a", 0.0728, 0.3623, 0.8163], ["C", "2a", 0.0986, 0.5885, 0.2641], ["C", "2a", 0.1521, 0.935, 0.2065], ["C", "2a", 0.158, 0.8135, 0.5583], ["C", "2a", 0.1885, 0.728, 0.25], ["C", "2a", 0.1815, 0.6249, 0.6218], ["C", "2a", 0.2155, 0.4387, 0.8595], ["C", "2a", 0.2593, 0.8981, 0.5325], ["C", "2a", 0.2775, 0.4601, 0.9934], ["C", "2a", 0.2906, 0.242, 0.0515], ["C", "2a", 0.2988, 0.291, 0.8219], ["C", "2a", 0.3054, 0.5217, 0.6606], ["C", "2a", 0.3371, 0.3321, 0.7351], ["C", "2a", 0.3511, 0.0893, 0.8903], ["C", "2a", 0.3781, 0.0911, 0.0177], ["C", "2a", 0.3808, 0.7951, 0.5642], ["C", "2a", 0.4024, 0.6056, 0.6272], ["H", "2a", -0.0069, 0.1618, 0.1387], ["H", "2a", 0.0631, 0.8942, 0.529], ["H", "2a", 0.1008, 0.0491, 0.7549], ["H", "2a", 0.13, 0.4314, 0.303], ["H", "2a", 0.102, 0.5554, 0.6395], ["H", "2a", 0.192, 0.1712, 0.0261], ["H", "2a", 0.2163, 0.5682, 0.0194], ["H", "2a", 0.2158, 0.5996, 0.824], ["H", "2a", 0.2254, 0.0439, 0.2008], ["H", "2a", 0.3343, 0.2622, 0.1462], ["H", "2a", 0.3753, 0.535, 0.0214], ["H", "2a", 0.377, 0.9251, 0.0465], ["H", "2a", 0.4066, 0.2183, 0.7252], ["H", "2a", 0.4559, 0.862, 0.5399], ["H", "2a", 0.4809, 0.1494, 0.062], ["H", "2a", 0.4965, 0.5226, 0.6527], ["O", "2a", 0.1291, 0.1912, 0.4436], ["O", "2a", 0.3255, 0.1742, 0.4455], ["O", "2a", 0.3772, 0.9312, 0.8453], ["N", "2a", 0.2366, 0.1008, 0.4695], ["Cl", "2a", 0.3514, 0.6438, 0.2893]], "relaxed_in": "r²SCAN+rVV10", "before_relaxation": {"source": "a measured one from the Crystallography Open Database", "space_group": "P2_1", "cell": {"a": 11.124, "b": 6.204, "c": 13.058, "beta": 111.52}, "sites": [["C", "2a", 0.0244, 0, 0.1678], ["C", "2a", 0.0338, 0.1807, 0.7662], ["C", "2a", 0.0711, 0.3744, 0.8192], ["C", "2a", 0.0926, 0.6085, 0.2685], ["C", "2a", 0.151, 0.9284, 0.2022], ["C", "2a", 0.1624, 0.8122, 0.563], ["C", "2a", 0.1826, 0.7311, 0.2499], ["C", "2a", 0.1859, 0.6319, 0.6282], ["C", "2a", 0.2098, 0.4567, 0.861], ["C", "2a", 0.2619, 0.8987, 0.5373], ["C", "2a", 0.2633, 0.4807, 0.9868], ["C", "2a", 0.277, 0.2656, 0.0429], ["C", "2a", 0.2985, 0.3126, 0.8267], ["C", "2a", 0.3082, 0.5379, 0.6696], ["C", "2a", 0.3387, 0.3525, 0.7443], ["C", "2a", 0.3498, 0.1145, 0.8944], ["C", "2a", 0.3695, 0.1211, 0.0136], ["C", "2a", 0.3822, 0.8045, 0.5721], ["C", "2a", 0.4041, 0.624, 0.6369], ["H", "2a", 0.0035, 0.1353, 0.1355], ["H", "2a", 0.0807, 0.8749, 0.5366], ["H", "2a", 0.0954, 0.0953, 0.7531], ["H", "2a", 0.1153, 0.4766, 0.3043], ["H", "2a", 0.1191, 0.5712, 0.6451], ["H", "2a", 0.1931, 0.1966, 0.0209], ["H", "2a", 0.2057, 0.5712, 0.0085], ["H", "2a", 0.2097, 0.5997, 0.8291], ["H", "2a", 0.2143, 0.0151, 0.1926], ["H", "2a", 0.3087, 0.2866, 0.122], ["H", "2a", 0.347, 0.5509, 0.0102], ["H", "2a", 0.3614, 0.9757, 0.0376], ["H", "2a", 0.393, 0.2495, 0.7326], ["H", "2a", 0.4475, 0.8623, 0.552], ["H", "2a", 0.457, 0.1691, 0.0545], ["H", "2a", 0.4846, 0.5576, 0.6595], ["O", "2a", 0.1318, 0.1769, 0.4429], ["O", "2a", 0.326, 0.1662, 0.4471], ["O", "2a", 0.3781, 0.9558, 0.8535], ["N", "2a", 0.2384, 0.0936, 0.4716], ["Cl", "2a", 0.3422, 0.6413, 0.2914]]}}, "values": {"formation_energy_eV_per_atom": -0.084, "energy_above_hull_meV_per_atom": 310, "cohesive_energy_eV_per_atom": 5.05, "band_gap_eV": 2.27, "gap_is_direct": true, "least_direct_gap_eV": 2.27, "density_g_per_cm3": 1.44, "volume_Å3_per_atom": 9.83, "magnetic_order": "none", "covalent_groups_of_non_metals_per_formula_unit": {"C19H16ClNO3": 1}, "dimensions_of_bonding": 0, "is_polar": true, "nearest_neighbours_Å": {"C–H": 1.08, "C–O": 1.22, "O–N": 1.23, "C–C": 1.35, "C–Cl": 1.74}, "neighbours": {"C1, C2, C4, C5, C6, C8, C15, C18 and C19": "1 H at 1.08 to 1.09 Å and 2 C at 1.35 to 1.45 Å (C–C–C 118 to 127°)", "C3 and C13": "3 C at 1.35 to 1.52 Å", "C7": "2 C at 1.38 and 1.39 Å (121° apart) and 1 Cl at 1.74 Å", "C9": "1 H at 1.09 Å and 3 C (1 at 1.51, 1 at 1.52 and 1 at 1.54 Å)", "C10": "2 C at 1.39 Å and 1 N at 1.45 Å", "C11, C12 and C17": "2 H at 1.09 to 1.10 Å (107 to 108° apart) and 2 C at 1.51 to 1.54 Å (C–C–C 111 to 116°)", "C14": "3 C (1 at 1.40, 1 at 1.41 and 1 at 1.45 Å)", "C16": "1 O at 1.22 Å and 2 C at 1.49 and 1.51 Å", "H1, H2, H3, H4, H5, H6, H7, H8, H9, H10, H11, H12, H13, H14, H15 and H16": "1 C at 1.08 to 1.10 Å", "O1 and O2": "1 N at 1.23 Å", "O3": "1 C at 1.22 Å", "N": "2 O at 1.23 Å (123° apart) and 1 C at 1.45 Å", "Cl": "1 C at 1.74 Å"}, "lowest_mixture_of_other_formulas": [{"formula": "C", "share_of_atoms": 0.438}, {"formula": "H2O", "space_group": "R-3", "share_of_atoms": 0.225, "formation_energy_eV_per_atom": -1.067, "structure_is_from": "the Materials Project"}, {"formula": "CH4", "space_group": "I-43m", "share_of_atoms": 0.188, "formation_energy_eV_per_atom": -0.258, "structure_is_from": "the Materials Project"}, {"formula": "NH4Cl", "space_group": "P-43m", "share_of_atoms": 0.15, "formation_energy_eV_per_atom": -0.706, "structure_is_from": "the Materials Project"}], "energy_above_that_mixture_meV_per_atom": 310}, "measured": ["Measured at an unlisted temperature: a = 11.124 Å, b = 6.204 Å, c = 13.058 Å and β = 111.52° (Chem.Commun., 2011; COD 7107106). The relaxed volume is 6.2% smaller. In the measured cell, the relaxed fractional coordinates put every atom but H within 0.18 Å of its measured place, and every H within 0.35 Å. A measured place of H is often rough, above all where it was found with X-rays, which hardly see H and put it too near the atom that it is bonded to. One C atom's 2 nearest C in the measured crystal lie at a mean of 1.35 Å, and in the relaxed one the same atoms lie at a mean of 1.39 Å. Either the calculation or the measurement may be at fault, since published coordinates are often much less sure than the cell."], "notes_on_the_results": {"notes": ["DFT reaches this structure both by itself and after a learned potential has taken the relaxation's first steps. No distortion of lower symmetry was looked for, except any that an order of spins or orbitals brings, so the crystal may be unstable against one.", "Its volume ends 6% smaller than in the measured structure from which it began. The calculation leaves out thermal and zero-point expansion.", "The strongest bonds, judged by their lengths, form separate C₁₉H₁₆O₃NCl groups, and the shortest contact between those is H–H at 2.11 Å. Between atoms other than H it is C–O at 3.19 Å.", "No moments survive from a start with parallel spins.", "The band gap is direct, at a point near k = (0, 0.42, 0.5). The valence bands are as high at a point near k = (0.47, 0.25, −0.53), to within 0.01 eV. Here k is in the reciprocal axes of the conventional cell."]}, "run_times": {"relaxation_and_ground_state": ["The learned potential PET-MAD, first guess at the structure, which DFT may not use (80 atoms): 32 s on 4 vCPUs (Intel Xeon).", "r²SCAN+rVV10 single point, 2 runs (80 atoms, 12 k-points, spin-polarised): 15 to 32 s each on 16 vCPUs.", "r²SCAN+rVV10 relaxation, 5 runs (80 atoms): from 22 s (12 k-points, 2 steps) to 1.7 min (12 k-points, 14 steps) on 16 vCPUs (Intel Xeon), summing to 4.7 min.", "r²SCAN+rVV10 single point with band energies, 3 runs (80 atoms, 12 k-points): from 26 s (bands at 23 k-points) to 70 s (bands at 48 k-points) on 16 vCPUs, summing to 2.1 min.", "Together these used 2.0 vCPU-hours."]}}